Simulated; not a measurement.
{"formula": "MgInF3", "space_group": "Pm-3m", "property": "elastic stiffness", "method": {"name": "r²SCAN, from the stresses under strains of about 1% with the atoms relaxed, at 0 K", "program": "dft", "known_error": "In our tests of r²SCAN on semiconductors and insulators without moments, the bulk modulus was typically 6% from the measured one (167 crystals), and the shear modulus 4%, mostly too high (57)."}, "notes": ["The constants are the independent ones, in Voigt's notation.", "The first three moduli are a polycrystal's, as Hill's means of Reuss's and Voigt's bounds, and they give the sound speeds and the Debye temperature. The hydrostatic bulk modulus is a single crystal's, in the limit of zero pressure. The minimum conductivity is Cahill's estimate of what vibrations alone would carry in the same solid fully disordered, at high temperature, and isn't the crystal's.", "An elastically stable crystal can still have unstable vibrations.", "The remaining notes are on the crystal's structure and ground state.", "The gap of a halide in r²SCAN is typically 25 to 35% too narrow, by our tests."], "values": {"bulk_modulus_GPa": 78.3, "shear_modulus_GPa": 38.7, "young_modulus_GPa": 99.7, "poisson_ratio": 0.29, "elastically_stable": true, "elastic_constants_GPa": {"C11": 123, "C12": 55.8, "C44": 42.4}, "density_g_per_cm3": 4.82, "hydrostatic_bulk_modulus_GPa": 78.3, "bulk_modulus_bounds_GPa": [78.3, 78.3], "shear_modulus_bounds_GPa": [38.5, 38.9], "universal_anisotropy_index": 0.06, "bulk_over_shear_modulus": 2.02, "young_moduli_along_x_y_z_GPa": [88.5, 88.5, 88.5], "linear_compressibilities_along_x_y_z_per_TPa": [4.26, 4.26, 4.26], "longitudinal_sound_speed_km_per_s": 5.19, "transverse_sound_speed_km_per_s": 2.83, "mean_sound_speed_km_per_s": 3.16, "debye_temperature_K": 395, "minimum_lattice_thermal_conductivity_W_per_m_K": 1.1}, "structure": {"cell": {"a": 4.073}, "sites": [["Mg", "1a", 0, 0, 0], ["In", "1b", 0.5, 0.5, 0.5], ["F", "3d", 0.5, 0, 0]], "relaxed_in": "r²SCAN", "starting_structure": "a calculated one from the Alexandria database"}, "ground_state": {"method": "r²SCAN", "program": "dft", "energy_above_hull_meV_per_atom": 95, "magnetic_order": "none"}, "run_times": {"this_property": ["r²SCAN relaxation in a fixed cell for the elastic constants, 2 runs (5 atoms, 256 k-points, 1 step): 5 to 9 s each on 4 vCPUs (Intel Xeon)."]}}